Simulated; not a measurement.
{"formula": "Y2Cl3", "space_group": "C2/m", "property": "Seebeck coefficient against doping and temperature", "of": {"carriers": "electrons"}, "method": {"name": "Boltzmann equation at a constant relaxation time, on HSE06's bands with spin–orbit coupling, as our own script fitted them to its levels and r²SCAN's", "program": "The DFT code and BoltzTraP2 26.3.1", "known_error": "In our tests on 16 doped crystals with gaps under 1 eV in r²SCAN, it missed 66 measured coefficients by 20 μV/K in the median, and nine in ten by under 70."}, "notes": ["BoltzTraP2 interpolated the bands from 191 k-points that symmetry leaves distinct, and misses further points near the edges by about 1 meV.", "Each mass is that of one parabolic band with as many electrons and the same conductivity or Seebeck coefficient. Those are of the electrons alone, and count the undoped crystal's own among them.", "The values without an axis are for grains of all orientations side by side. In so low a symmetry the axes are the conductivity's principal ones, which are found anew at each doping and temperature.", "While one sign of carrier conducts, the coefficient depends on how the relaxation time changes with energy, and not on its length. The second set of values has scattering in proportion to the density of states, which in doped crystals missed measurements by more, nearly always falling short, and sometimes had the wrong sign.", "Doping only moves the Fermi level in the static crystal's bands, which is crude at 10²¹ per cm³. Phonon drag and polarons are left out, and whether the crystal can be so doped or so heated isn't calculated."], "caution": "Some of these results are doubtful; see the notes after them.", "values": {"net_doping_per_cm3": [1e+18, 1e+19, 1e+20, 1e+21], "seebeck_coefficient_microvolt_per_K": {"300 K": [-624, -426, -237, -98], "600 K": [-732, -534, -339, -159], "900 K": [-671, -581, -386, -194]}, "seebeck_coefficient_with_scattering_by_density_of_states_microvolt_per_K": {"300 K": [-552, -355, -164, -27], "600 K": [-657, -459, -264, -100], "900 K": [-634, -524, -330, -151]}, "seebeck_coefficient_by_axis_microvolt_per_K": {"best conducting": {"300 K": [-631, -434, -246, -117], "600 K": [-753, -554, -359, -179], "900 K": [-708, -600, -403, -210]}, "second": {"300 K": [-617, -419, -229, -74], "600 K": [-703, -504, -308, -119], "900 K": [-672, -544, -347, -152]}, "third": {"300 K": [-609, -411, -215, -36], "600 K": [-689, -491, -294, -113], "900 K": [-341, -543, -354, -170]}}, "conductivity_over_relaxation_time_1e18_per_ohm_m_s": {"300 K": [0.018, 0.18, 1.8, 13], "600 K": [0.013, 0.13, 1.3, 11], "900 K": [0.014, 0.1, 1.0, 9.2]}, "conductivity_over_relaxation_time_by_axis_1e18_per_ohm_m_s": {"best conducting": {"300 K": [0.03, 0.3, 2.9, 24], "600 K": [0.024, 0.24, 2.4, 22], "900 K": [0.027, 0.21, 2.1, 20]}, "second": {"300 K": [0.02, 0.2, 1.9, 13], "600 K": [0.012, 0.12, 1.2, 8.7], "900 K": [0.01, 0.081, 0.79, 6.4]}, "third": {"300 K": [0.0053, 0.053, 0.51, 2.7], "600 K": [0.0029, 0.029, 0.27, 1.8], "900 K": [0.0031, 0.019, 0.18, 1.5]}}, "undoped_seebeck_coefficient_microvolt_per_K": {"600 K": -662, "900 K": -451}, "undoped_seebeck_coefficient_with_scattering_by_density_of_states_microvolt_per_K": {"600 K": -827, "900 K": -467}, "undoped_seebeck_coefficient_by_axis_microvolt_per_K": {"best conducting": {"600 K": -784, "900 K": -536}, "second": {"600 K": -780, "900 K": -518}, "third": {"600 K": 135, "900 K": 133}}, "undoped_conductivity_over_relaxation_time_1e18_per_ohm_m_s": {"600 K": 9.9e-05, "900 K": 0.0074}, "undoped_conductivity_over_relaxation_time_by_axis_1e18_per_ohm_m_s": {"best conducting": {"600 K": 0.00017, "900 K": 0.014}, "second": {"600 K": 8.5e-05, "900 K": 0.0053}, "third": {"600 K": 3.9e-05, "900 K": 0.0027}}, "undoped_carriers_of_each_sign_per_cm3": {"600 K": 6000000000000000.0, "900 K": 5.5e+17}, "fermi_level_above_the_conduction_band_bottom_eV": {"300 K": [-0.12, -0.06, 0.0, 0.1], "600 K": [-0.32, -0.2, -0.08, 0.06], "900 K": [-0.52, -0.35, -0.17, 0.02]}, "conductivity_mass_in_electron_masses": {"300 K": [1.5, 1.5, 1.6, 2.2], "600 K": [2.2, 2.2, 2.2, 2.6], "900 K": [2.7, 2.7, 2.8, 3.1]}, "seebeck_mass_in_electron_masses": {"300 K": [2.8, 2.8, 2.8, 3.5], "600 K": [3.2, 3.2, 3.2, 3.3], "900 K": [3.1, 3.1, 3.1, 3.0]}, "highest_power_factor_over_relaxation_time_1e10_W_per_m_K2_s": {"300 K": 13, "600 K": 27, "900 K": 35}, "doping_at_that_power_factor_per_cm3": {"300 K": 6e+20, "600 K": 9e+20, "900 K": 1e+21}, "seebeck_coefficient_at_that_power_factor_microvolt_per_K": {"300 K": -125, "600 K": -165, "900 K": -194}, "gap_of_these_bands_eV": 1.22}, "structure": {"cell": {"a": 15.031, "b": 3.829, "c": 10.038, "beta": 117.7}, "sites": [["Y", "4i", 0.0894, 0, 0.4481], ["Y", "4i", 0.3629, 0, 0.2067], ["Cl", "4i", 0.1581, 0, 0.0111], ["Cl", "4i", 0.2701, 0, 0.3824], ["Cl", "4i", 0.4508, 0, 0.7684]], "relaxed_in": "r²SCAN+rVV10", "starting_structure": "a calculated one from the Materials Project"}, "ground_state": {"method": "r²SCAN+rVV10", "program": "dft", "energy_above_hull_meV_per_atom": 0, "magnetic_order": "none"}, "notes_on_the_results": {"notes": ["The bands are r²SCAN's, corrected by a fit to HSE06's own levels at 42 k-points. Near the edges the fit misses a point that is left out of it by about 6 meV, on average.", "The bands have a gap of 1.22 eV, against a gap of 0.86 eV in r²SCAN with spin–orbit coupling.", "Within 0.3 eV of their bottom, the conduction bands have minima at a point near k = (0.99, 0.42, 0) (2 valleys), at the zone-boundary point k = (0, 0, 0.5) (one valley, 0.07 eV higher), at the zone-boundary point k = (1, 0, −0.5) (one valley, 0.10 eV higher), at a point near k = (0.11, 0.46, 0) (2 valleys, 0.19 eV higher) and further off at other points. Here k is in the reciprocal axes of the conventional cell. Valleys with a barrier of under 15 meV between them count as one.", "The undoped crystal's own electrons and holes change the coefficient by 10 μV/K or more up to 10¹⁸ per cm³ at 900 K, and the second set's often at heavier doping and lower temperature too. Those values hang on the gap, and on giving electrons and holes the same relaxation time.", "The undoped values hang on the gap, and the coefficient above all on the assumption that electrons and holes have the same relaxation time. At 600 K they hold only for a perfect crystal, since a real one's defects can outnumber so few carriers. At 600 K the coefficient can be tens of μV/K off, since the sums count no state over 18 kT from the Fermi level. At 300 K the gap is too wide for the sums to give them.", "The highest power factor is sought among the dopings of 10¹⁷ to 10²¹ per cm³ that give the coefficient the carriers' own sign, and leave the Fermi level within 0.5 eV of the gap. At 900 K it is still rising at one of those limits.", "The remaining notes are on the crystal's structure and ground state.", "At its size, the gap in r²SCAN+rVV10 is typically 20 to 40% too narrow, by our tests, and can be under half the real one."]}, "run_times": {"this_property": ["r²SCAN single point, 2 runs (10 atoms): 9 s (48 k-points) and 18 s (200 k-points) on 4 vCPUs (AMD EPYC).", "r²SCAN single point with band energies (10 atoms, 96 k-points, bands at 142 k-points): 11 s on 16 vCPUs (AMD EPYC).", "r²SCAN single point with band energies, 2 runs (10 atoms, 96 k-points): 15 s (bands at 15 k-points) and 20 s (bands at 49 k-points) on 4 vCPUs (AMD EPYC).", "r²SCAN+SOC single point with band energies, 4 runs (10 atoms, 81 k-points): from 12 s (bands at 11 k-points) to 30 s (bands at 137 k-points) on 16 vCPUs, summing to 82 s.", "Gaussian-process model of a hybrid's correction to the bands, 3 runs: 1 to 2 s each on 4 vCPUs (AMD EPYC), summing to 4 s.", "HSE06+SOC single point with band energies, 2 runs (10 atoms, 24 k-points, light settings): 80 s (bands at 18 k-points) and 81 s (bands at 13 k-points) on 16 vCPUs (AMD EPYC).", "BoltzTraP2, band interpolation and Boltzmann transport (10 atoms, 8 bands, 191 irreducible k-points): 2 s on 4 vCPUs (AMD EPYC).", "BoltzTraP2, band interpolation and search for valleys (10 atoms, 8 bands, 191 irreducible k-points): 2 s on 4 vCPUs (AMD EPYC).", "Together these used 72 vCPU-minutes."]}}